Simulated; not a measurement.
{"film": "Rh", "face": "Rh(111)", "precursor": "Rh(acac)3", "co_reactants": ["NH3", "H2"], "abbreviations": {"Hacac": "acetylacetone (enol), C5H8O2", "acac": "acetylacetonate, C5H7O2"}, "about": "A calculated cycle of thermal atomic layer deposition (ALD), in growth on one face of the film itself, so it says nothing of nucleation on another material. Its values are calculated, and use a measurement only where they say so. The precursor and the process may never have been tried, and volatility wasn't calculated. * marks an adsorbed species, (g) a gas and (s) a solid. Formulas show which atoms are joined, and no multiple bonds.", "caveat": "In rev-vdW-DF2's tests of this slab with Cl, CO and an adatom, a finer k-mesh than the energies' moved an energy of adsorption by up to 0.01 eV (0.6%), a wider cell (where the site was the same) by 0.04 eV (2.1%), and more held layers by 0.06 eV (3.0%), where the percentages are of those energies' mean size. The clean slab has no moment in rev-vdW-DF2, but r²SCAN+rVV10 has a magnetic state that is 3 meV an atom lower, which isn't used.", "series": ["Thermal ALD on Rh(111) with NH3 and then H2, in which the metal's precursor changes", "Thermal ALD on Rh(111) from Rh(acac)3, in which the co-reactant changes", "Thermal ALD from Rh(acac)3 and NH3 and then H2, in which the film or its face changes"], "conditions": "Rh(acac)3 at 10 Pa for 2 s, then NH3 at 100 Pa for 10 s, then H2 at 100 Pa for 10 s, each followed by 5 s in vacuum.", "method": {"slab": "The slab was cut from the crystal at rev-vdW-DF2's lattice (a = 3.811 Å), and is 6.6 Å thick, with its lowest 50% of atoms held.", "dft": "Plane-wave PAW DFT in our DFT code. Each adsorbed fragment and each step was calculated alone on a slab about 11 to 14 Å wide. Learned potentials proposed poses and paths, and rev-vdW-DF2 gave the structures and the adsorbates' harmonic vibrations. r²SCAN+rVV10, optB88-vdW and RPBE are single points on those. optB88-vdW is close kin to rev-vdW-DF2, so their agreement shows little. RPBE has no dispersion, and can leave a molecule unbound on those structures, which acts as a false barrier to its landing, so its kinetics means little for bulky precursors. r²SCAN+rVV10 would make this slab a magnet, so for states with a moment it ran without spin, and rev-vdW-DF2's change with spin was added. ", "network": "The steps were listed by rule: the loss of each ligand, the scissions of small fragments, chosen transfers of H and of ligands, and the ways to volatile products. A step outside that list may be faster. A metal complex or silane that any of our cycles doses is taken only in the pose in which it lands, even where a step makes it on the face. Some have a form that is lower by 0.2 to about 2 eV, so such a step can be far too slow. A larger ligand breaks down only by the one or two routes that a rough search with the learned potential PET-MAD found easiest, and takes H in one order. That choice matters: for one Ru precursor, adding other cycles' carbon fragments cut the growth 7 to 600 times, and the precursor's own deposition thousands of times.", "rates": "Harmonic transition-state theory, on the adsorbates' own modes less a saddle's lowest, with those under 50 cm⁻¹ raised to that, and ideal gases with their full entropy. There's no tunnelling, and equivalent paths count once. Diffusion and a molecule's landing in its adsorbed state are assumed to have no barrier. An atom joins or leaves a solid, with no barrier, as a bare adatom. On a flat face a lone one usually lies well above the solid, so the last ligand may leave more easily at a real step or island. A metal atom can also do so with one of the face's O, as at a kink, and in a further run with one halogen. Either can give etching, which may or may not be real. Where DFT's layers of a compound film's own elements, or of Al or Zn, gather into islands, atoms also pass straight between those and the solids, which can speed etching as well as growth, though a step's values are a lone adatom's. Other atoms first have to leave theirs.", "simulation": "Our own mean-field rate equations, with 15 sites a nm² and nothing fitted to measurements, ran from the clean face for up to 100 cycles. Residues can go on building up for thousands, so even a growth that isn't marked as still changing may later fall, or stop. By-products never return, one with a metal, Si or B but no C or H leaves no faster than its vapour pressure in that functional allows (where it isn't also a reactant, and the calculated solids and 100 Pa of O2 can make it up; RPBE's is often many powers of ten above the others', and can give false etching), and the face keeps its structure. In a cycle, residues stay on top and block the face, and a solid that their chemical potentials favour is only noted. The precursor was also run by itself, on the steps that all its cycles on this face share, and once more with its metal's carbides, nitrides, oxides and phosphides free to grow and one atomic layer of the film within reach. Any carbon of its own can also become graphite, with no barrier, in a third such run, and in no other. In those three its own O, and its N except on a nitride, are crowded as its other fragments are. No other solid has a surface of its own, so the model can miss the growth of an oxide that ends a real window. The cycles ended sooner only where they repeated exactly, or were very slow to integrate. Any others are marked as still changing if their deposit varied by over 5% plus 0.005 atoms a nm² in the last 30, unless they swing. A swing's mean can depend on the time steps. Bare foreign adatoms that are under 1e-20 a site name no solid, unless the face also holds islands of them, or bare carbon chains.", "crowding": "A fragment's binding weakens as in DFT's layers of it, or of one with the same two or more atoms other than H, and steeply beyond the densest, which a small cell can make too sharp for a large ligand. Any other, and NH3, is raised by the layer's spreading pressure times its van der Waals footprint, and if it's volatile by at most its binding. Any attraction in DFT's layers is left out, unless single atoms gather into islands. A gas with a calculated vapour pressure counts as volatile above 1e-4 Pa, a sharp switch that can itself start or stop the growth. Only this cycle's own layers lend their curves, so another cycle on this face may crowd the same fragment differently. A molecule that may lie on top of the layer takes almost no room, so one that evaporates slowly can pile up past a layer. A metal complex's saddle is raised as its reactants are, and any other by the mean of its two sides. There are no hydrogen bonds between unlike species, so NH3 and H2O are hindered too much. In 5678 of our rev-vdW-DF2 calculations of a fragment or a saddle in a layer of another, made after this rule was chosen, the mean rise was 0.52 eV, and 0.80 eV by this rule, whose mean error was 0.50 eV (77% of the rises' mean size). 40% of those layers were of O, CO, Cl or F, and 75% on pure metals. A full layer can jam, since a step's products need their whole size in it, which can give a false lack of growth. Growth can be very sensitive to those sizes: making one residue 7% smaller cut one cycle's a hundredfold, and giving fragments that differ only in H their own sizes, in place of one, moved some onsets by over 200 K, in several functionals alike. The model also assumes that H crowds only H, that bare metal atoms crowd only each other, that a co-reactant's own O, N, halogen, Si, B, Al or Zn species crowd only each other (but for O beside a halide or oxide precursor), and that all the rest crowd each other. In DFT's layers those groups do crowd each other. The assumption stands in for a real layer's defects and for reactions on top of it, so the groups' amounts can add up to more than a real face holds. One further run has a single group. Where a layer was calculated in two cells, and its lone fragment binds more strongly in the wider one than in the narrower, that gain is left out, as is any smaller repulsion."}, "checks_against_measurements": ["This model missed our pass mark against published processes (70% of each outcome right, and temperatures within 50 K, better than guessing their median and 75% in order). So did an earlier version, whose cases guided its changes. It ran at its own doses, on flat faces, and is fitted to no case, but wasn't built blind to any. Growth counted, self-limited or not, at any temperature that the paper tried, unless one foreign solid stayed favoured. The figures are rev-vdW-DF2's. Its new cases are too few for a pass. Of 6 processes that grew the metal, it grew it in 3, but all of those are just old cases with one more dose. In 6 that grew an oxide or a nitride, it grew no metal, but nothing else either. For 7 precursors, its temperatures of decomposition were a mean 219 K from the published ones (42% of the absolute temperature; +162 K with its sign), or 120 K (23%; +40 K) if their carbon can become graphite, against 85 K for guessing their median. Many of the published ones are only upper bounds, and one is disputed. On the old cases, which are no test of the changes, it grew the metal in 19 of the 24 that did (RPBE in 4, and rev-vdW-DF2 in 2 if every adsorbate crowds every other), and wrongly in 3 of the 11 that didn't. It was off by 78 K (16%; +58 K) in 18 lowest reported temperatures of growth, against 47 K for guessing, and by 267 K (50%; +255 K) in 8 of decomposition, or 126 K (24%; +37 K) with graphite, against 86 K. Temperatures outside 50 to 650 °C count as those ends, and without graphite 9 of the 15 precursors didn't decompose below 650 °C. Most of the processes that grew the metal burn the ligands of Ru, Rh or Ir, and none confirms the model's growth from a chloride, or of a silicide or an aluminide.", "Against the tabulated enthalpies of 26 whole reactions of 12 precursors (halides, carbonyls and RuO₄), for each molecule of precursor, the mean absolute error was 1.57 eV (47% of the mean size) in rev-vdW-DF2, 1.59 (47%) in r²SCAN+rVV10, 1.94 (57%) in optB88-vdW and 1.76 (52%) in RPBE. Every one was too far uphill in every method, so the methods' spread doesn't show this error. VASP repeated three of them in all but RPBE, and was a further 0.05 to 0.36 eV uphill (2% to 13% of the error). In rev-vdW-DF2, 93 differences between them of over 0.3 eV (5.1 on average) were 15% off, and 95% had the right sign. So rev-vdW-DF2 missed our pass mark (0.5 eV and 15%). For 3 that burn two precursors' ligands, the mean absolute error was 5.53 eV (8.9% of the mean size) in rev-vdW-DF2, 4.46 (7.1%) in r²SCAN+rVV10, 5.67 (9.1%) in optB88-vdW and 4.88 (7.8%) in RPBE. So rev-vdW-DF2 missed our pass mark (the same).", "Against 15 barriers of small molecules on Ru, Rh, Ir and NiAl, derived from measurements (three are those of functionals that match molecular beams, one of them RPBE), the mean absolute error was 0.41 eV (46% of the mean size) in rev-vdW-DF2, 0.50 (55%) in r²SCAN+rVV10, 0.35 (39%) in optB88-vdW and 0.16 (18%) in RPBE. On average rev-vdW-DF2 put the 7 from the gas 0.56 eV (77%) too low, the 5 splittings on the surface 0.29 eV (31%) too low and the 3 recombinations 0.28 eV (22%) too high. In rev-vdW-DF2, 29 differences between them of over 0.2 eV (0.87 on average) were 58% off, and 86% had the right sign. So rev-vdW-DF2 missed our pass mark (0.2 eV and 25%, with differences under 50% off and 85% right in sign). RPBE met it. Trends between faces are barely tested. No measured case had a halogen, a precursor or a large ligand, or was on Mo or a silicide.", "Against 9 binding energies of H, O and small molecules on Ru, Rh and Ir, derived from measurements, the mean absolute error was 0.33 eV (29% of the mean size) in rev-vdW-DF2, 0.49 (43%) in r²SCAN+rVV10, 0.33 (29%) in optB88-vdW and 0.29 (25%) in RPBE. In rev-vdW-DF2, all of them were too strong. RPBE's error is mostly that of NH₃ and two alkanes, which it binds too weakly or not at all. In rev-vdW-DF2, 7 differences between them of over 0.2 eV (0.61 on average) were 25% off, and 100% had the right sign. So rev-vdW-DF2 missed our pass mark (0.2 eV and 25%, with differences under 50% off and 85% right in sign). Trends between faces are barely tested. No measured case had a halogen, a precursor or a large ligand, or was on Mo or a compound."], "this_network": {"fragments": 65, "steps": {"with a saddle": 100, "with an estimated top": 3}, "layers": 17}, "how_steps_are_given": "Each functional's list is the reaction energy and the barrier (electronic, in eV), and log10 of the rate constant per second at 200, 300 and 400 °C. All are for the bare face, and count from reactants that lie apart, so crowding changes them. A rate is the constant times each reactant's coverage, and a landing's is for one site at its dose's pressure. The bonds and the prefactor are rev-vdW-DF2's, and the prefactor goes with the electronic barrier at 300 °C. The lists of fastest steps rank only scissions, chosen transfers and desorption, and not additions or most other reverse steps, which may be faster.", "cycle": {"simulation": "rev-vdW-DF2's at 300 °C", "outcome": "self-limited growth", "its last cycle's balance for each Rh atom, to two figures, without traces but with side reactions, which an endless supply of gas can make huge": "Rh(acac)3(g) + 8.6 NH3(g) → Rh(s) + 8.6 HCN(g) + 6 CO(g) + 18 H2(g) + 0.38 CH4(g)", "route": "One closed route along that cycle's net flows, for one unit of Rh. Others run beside it, so its net reaction needn't be the balance. On balance this route takes up no H2.", "net": {"reaction": "Rh(acac)3(g) + 9 NH3(g) → Rh(s) + 9 HCN(g) + 6 CO(g) + 39/2 H2(g)", "electronic energy, and free energy at 200, 300 and 400 °C with each gas at 1 bar, in eV": {"rev-vdW-DF2": [28.69, 7.61, 4.23, 0.82], "r²SCAN+rVV10": [32.05, 10.98, 7.6, 4.19], "optB88-vdW": [27.53, 6.45, 3.08, -0.34], "RPBE": [25.46, 4.39, 1.01, -2.4]}, "agreement": "The functionals agree on the sign at 300 °C, where they differ by up to 6.59 eV, or 166% of its mean size.", "by_other_methods": {"about": "Enthalpy at 298 K, partly from measurement. The gases and the solid's free atoms are in each method, in Gaussians, with rev-vdW-DF2's vibrations. The atoms condense by their elements' measured enthalpies of sublimation (CRC Handbook, 2000), and a compound forms from its elements in rev-vdW-DF2. It has no spin–orbit coupling, whose lowering of a heavy atom would put deposition further downhill. No rate or simulation uses it. Against the tabulated enthalpies of 12 reductions of gaseous halides and oxides by H₂, the mean absolute error was 0.46 eV (20% of the mean size) in ωB97M-V, 0.55 (23%) in ωB97M(2) and 0.35 (15%) in CCSD(T). So ωB97M-V missed our pass mark (0.5 eV and 15%). On the 26 reactions by which the slabs' methods were checked, the mean absolute error was 0.72 eV (21% of the mean size) in ωB97M-V, 0.85 (25%) in ωB97M(2) and 0.32 (9.4%) in CCSD(T). On the 3 that burn ligands, the mean absolute error was 1.68 eV (2.7% of the mean size) in ωB97M-V, 1.68 (2.7%) in ωB97M(2) and 0.32 (2.1%) in CCSD(T) (on the 1 that gave a value). No scored case had Rh or Ir.", "enthalpy_at_25_°C_eV": {"ωB97M-V": 22.25, "ωB97M(2)": 21.66}}}, "doses": [{"dose": "Rh(acac)3", "sum": "Rh(acac)3(g) → Rh(s) + 6 CO(g) + 15/2 H2(g) + 6 CH* + 3 C*", "steps": [{"step": "Rh(acac)3(g) → Rh(acac)3*", "rev-vdW-DF2": [-2.44, 0.0, 3.6, 3.6, 3.5], "r²SCAN+rVV10": [-3.27, 0.0, 3.6, 3.6, 3.5], "optB88-vdW": [-2.52, 0.0, 3.6, 3.6, 3.5], "RPBE": [1.55, 1.55, -21.9, -19.1, -17.1]}, {"step": "Rh(acac)3* → Rh(CH3C(O)CHC(CH2)O)(acac)2* + H*", "rev-vdW-DF2": [-1.2, 0.39, 10.1, 10.6, 10.9], "r²SCAN+rVV10": [-1.55, 0.33, 10.7, 11.1, 11.4], "optB88-vdW": [-1.04, 0.5, 8.9, 9.6, 10.1], "RPBE": [0.23, 0.5, 8.9, 9.6, 10.1], "bonds_at_the_saddle": "C–H 1.39 Å", "log10_prefactor": 14.0}, {"step": "Rh(CH3C(O)CHC(CH2)O)(acac)2* → Rh(acac)2* + CH3C(O)CHC(CH2)O*", "rev-vdW-DF2": [-0.39, 0.96, 4.5, 6.2, 7.5], "r²SCAN+rVV10": [-0.4, 1.09, 3.1, 5.1, 6.5], "optB88-vdW": [-0.33, 0.92, 5.0, 6.6, 7.8], "RPBE": [-0.82, 0.56, 8.7, 9.8, 10.5], "bonds_at_the_saddle": "Rh–O 2.72 Å", "log10_prefactor": 14.7}, {"step": "Rh(acac)2* → Rh(CH3C(O)CHC(CH2)O)(acac)* + H*", "rev-vdW-DF2": [-0.42, 0.42, 10.5, 11.1, 11.5], "r²SCAN+rVV10": [-0.53, 0.39, 10.7, 11.3, 11.7], "optB88-vdW": [-0.36, 0.47, 9.9, 10.6, 11.1], "RPBE": [-0.28, 0.41, 10.6, 11.2, 11.6], "bonds_at_the_saddle": "C–H 1.41 Å", "log10_prefactor": 14.8}, {"step": "Rh(CH3C(O)CHC(CH2)O)(acac)* → Rh(acac)* + CH3C(O)CHC(CH2)O*", "note": "Its top is the highest of several saddles.", "rev-vdW-DF2": [0.93, 1.29, 0.2, 2.7, 4.3], "r²SCAN+rVV10": [1.1, 1.36, -0.5, 2.1, 3.8], "optB88-vdW": [0.89, 1.26, 0.6, 2.9, 4.6], "RPBE": [0.27, 1.07, 2.7, 4.7, 6.0], "bonds_at_the_saddle": "Rh–O 2.47 Å", "log10_prefactor": 14.0}, {"step": "Rh(acac)* → Rh(CH3C(O)CHC(CH2)O)* + H*", "rev-vdW-DF2": [-0.53, 0.35, 9.9, 10.3, 10.6], "r²SCAN+rVV10": [-0.7, 0.29, 10.5, 10.8, 11.0], "optB88-vdW": [-0.42, 0.46, 8.8, 9.4, 9.8], "RPBE": [-0.15, 0.61, 7.1, 8.0, 8.7], "bonds_at_the_saddle": "C–H 1.40 Å", "log10_prefactor": 13.4}, {"step": "Rh(CH3C(O)CHC(CH2)O)* → Rh* + CH3C(O)CHC(CH2)O*", "rev-vdW-DF2": [0.39, 0.71, 5.3, 6.6, 7.6], "r²SCAN+rVV10": [0.37, 0.68, 5.6, 6.9, 7.8], "optB88-vdW": [0.41, 0.71, 5.3, 6.6, 7.6], "RPBE": [0.4, 0.77, 4.7, 6.2, 7.2], "bonds_at_the_saddle": "Rh–O 2.38 Å", "log10_prefactor": 12.9}, {"step": "CH3C(O)CHC(CH2)O* → CH2C(O)CHC(CH2)O* + H*", "times": "3", "rev-vdW-DF2": [-0.4, 0.26, 10.7, 10.9, 11.1], "r²SCAN+rVV10": [-0.52, 0.2, 11.3, 11.4, 11.6], "optB88-vdW": [-0.29, 0.39, 9.3, 9.8, 10.2], "RPBE": [-0.12, 0.52, 7.9, 8.7, 9.2], "bonds_at_the_saddle": "C–H 1.44 Å", "log10_prefactor": 13.2}, {"step": "CH2C(O)CHC(CH2)O* → CH2C(O)CHC(CH)O* + H*", "times": "3", "rev-vdW-DF2": [0.54, 1.13, 3.2, 5.1, 6.4], "r²SCAN+rVV10": [0.63, 1.24, 2.0, 4.1, 5.5], "optB88-vdW": [0.62, 1.2, 2.4, 4.4, 5.8], "RPBE": [0.38, 0.99, 4.7, 6.3, 7.4], "bonds_at_the_saddle": "C–H 1.58 Å", "log10_prefactor": 15.0}, {"step": "CH2C(O)CHC(CH)O* → CH2C(O)CHCO* + CH*", "times": "3", "rev-vdW-DF2": [-0.68, 0.52, 7.8, 8.7, 9.4], "r²SCAN+rVV10": [-0.86, 0.52, 7.8, 8.7, 9.4], "optB88-vdW": [-0.59, 0.6, 7.0, 8.1, 8.8], "RPBE": [-0.45, 0.65, 6.4, 7.6, 8.4], "bonds_at_the_saddle": "C–C 1.82 Å", "log10_prefactor": 13.3}, {"step": "CH2C(O)CHCO* → CH2C(CH)O* + CO*", "times": "3", "rev-vdW-DF2": [-0.26, 0.82, 5.4, 6.9, 7.9], "r²SCAN+rVV10": [-0.28, 0.91, 4.4, 6.1, 7.3], "optB88-vdW": [-0.23, 0.81, 5.5, 7.0, 8.0], "RPBE": [-0.44, 0.6, 7.7, 8.8, 9.6], "bonds_at_the_saddle": "C–C 1.83 Å", "log10_prefactor": 14.1}, {"step": "CH2C(CH)O* → CH2C(C)O* + H*", "times": "3", "rev-vdW-DF2": [-0.1, 0.45, 10.3, 10.9, 11.4], "r²SCAN+rVV10": [-0.17, 0.56, 9.1, 10.0, 10.6], "optB88-vdW": [-0.02, 0.47, 10.1, 10.8, 11.3], "RPBE": [-0.04, 0.23, 12.6, 12.9, 13.1], "bonds_at_the_saddle": "C–H 1.55 Å", "log10_prefactor": 14.9}, {"step": "CH2C(C)O* → CH2CO* + C*", "times": "3", "rev-vdW-DF2": [-0.29, 0.55, 8.4, 9.3, 10.0], "r²SCAN+rVV10": [-0.39, 0.65, 7.3, 8.5, 9.3], "optB88-vdW": [-0.27, 0.54, 8.5, 9.4, 10.1], "RPBE": [-0.27, 0.39, 10.1, 10.8, 11.2], "bonds_at_the_saddle": "C–C 1.99 Å", "log10_prefactor": 14.2}, {"step": "CH2CO* → CHCO* + H*", "times": "3", "rev-vdW-DF2": [-0.17, 0.5, 9.6, 10.3, 10.8], "r²SCAN+rVV10": [-0.14, 0.56, 8.9, 9.7, 10.3], "optB88-vdW": [-0.12, 0.55, 9.0, 9.8, 10.4], "RPBE": [-0.26, 0.4, 10.6, 11.2, 11.6], "bonds_at_the_saddle": "C–H 1.54 Å", "log10_prefactor": 14.7}, {"step": "CHCO* → CO* + CH*", "times": "3", "rev-vdW-DF2": [-1.19, 0.24, 11.0, 11.4, 11.7], "r²SCAN+rVV10": [-1.33, 0.2, 11.4, 11.8, 12.0], "optB88-vdW": [-1.13, 0.32, 10.1, 10.7, 11.0], "RPBE": [-1.11, 0.31, 10.2, 10.8, 11.1], "bonds_at_the_saddle": "C–C 1.59 Å", "log10_prefactor": 13.5}, {"step": "CO* → CO(g)", "times": "6", "rev-vdW-DF2": [2.1, 2.1, -5.7, -1.9, 0.7], "r²SCAN+rVV10": [2.3, 2.3, -7.8, -3.7, -0.8], "optB88-vdW": [2.0, 2.0, -4.6, -1.0, 1.5], "RPBE": [1.58, 1.58, -0.2, 2.7, 4.6], "log10_prefactor": 16.6}, {"step": "2 H* → H2*, with no saddle by assumption", "times": "15/2", "note": "Many starts of H2* fell apart as they relaxed on the learned potential PET-MAD, so the simulation lets it split and rejoin with no saddle, beside any path that has one. DFT didn't test that.", "reaction_energy_eV": {"rev-vdW-DF2": 0.57, "r²SCAN+rVV10": 0.62, "optB88-vdW": 0.53, "RPBE": 0.53}}, {"step": "H2* → H2(g)", "times": "15/2", "rev-vdW-DF2": [0.47, 0.47, 9.4, 10.2, 10.7], "r²SCAN+rVV10": [0.65, 0.65, 7.4, 8.6, 9.3], "optB88-vdW": [0.39, 0.39, 10.3, 10.9, 11.3], "RPBE": [0.22, 0.22, 12.0, 12.3, 12.6], "log10_prefactor": 14.3}, {"step": "Rh* → Rh(s)", "reaction_energy_eV": {"rev-vdW-DF2": -1.55, "r²SCAN+rVV10": -1.62, "optB88-vdW": -1.47, "RPBE": -1.36}}]}, {"dose": "NH3", "sum": "9 NH3(g) + 6 CH* + 3 C* → 9 HCN(g) + 12 H2(g)", "steps": [{"step": "NH3(g) → NH3*", "times": "9", "rev-vdW-DF2": [-1.14, 0.0, 5.3, 5.2, 5.2], "r²SCAN+rVV10": [-1.26, 0.0, 5.3, 5.2, 5.2], "optB88-vdW": [-1.13, 0.0, 5.3, 5.2, 5.2], "RPBE": [-0.59, 0.0, 5.3, 5.2, 5.2]}, {"step": "CH* → C* + H*", "times": "6", "rev-vdW-DF2": [0.28, 1.03, 3.5, 5.2, 6.4], "r²SCAN+rVV10": [0.17, 0.98, 3.9, 5.6, 6.8], "optB88-vdW": [0.35, 1.09, 2.8, 4.6, 5.9], "RPBE": [0.37, 1.1, 2.7, 4.5, 5.9], "bonds_at_the_saddle": "C–H 1.61 Å", "log10_prefactor": 14.2}, {"step": "NH3* + N* → NH2* + NH*", "times": "9", "rev-vdW-DF2": [0.05, 1.18, 1.1, 3.0, 4.3], "r²SCAN+rVV10": [0.06, 1.26, 0.1, 2.2, 3.7], "optB88-vdW": [0.04, 1.16, 1.2, 3.1, 4.4], "RPBE": [0.16, 1.21, 0.7, 2.6, 4.0], "bonds_at_the_saddle": "N–H 1.15 Å, N–H 1.61 Å", "log10_prefactor": 13.3}, {"step": "NH2* → NH* + H*", "times": "9", "rev-vdW-DF2": [-0.28, 0.91, 5.2, 6.6, 7.6], "r²SCAN+rVV10": [-0.34, 0.91, 5.1, 6.5, 7.6], "optB88-vdW": [-0.22, 0.98, 4.4, 6.0, 7.1], "RPBE": [-0.19, 1.01, 4.0, 5.7, 6.8], "bonds_at_the_saddle": "N–H 1.41 Å", "log10_prefactor": 14.6}, {"step": "NH* → H* + N*", "times": "18", "rev-vdW-DF2": [0.08, 1.17, 2.4, 4.3, 5.7], "r²SCAN+rVV10": [-0.01, 1.18, 2.2, 4.2, 5.6], "optB88-vdW": [0.15, 1.23, 1.8, 3.8, 5.3], "RPBE": [0.13, 1.2, 2.0, 4.0, 5.4], "bonds_at_the_saddle": "N–H 1.46 Å", "log10_prefactor": 14.6}, {"step": "C* + N* → CN*", "times": "9", "rev-vdW-DF2": [0.47, 1.88, -6.2, -2.8, -0.4], "r²SCAN+rVV10": [0.58, 2.05, -8.1, -4.3, -1.6], "optB88-vdW": [0.36, 1.87, -6.2, -2.8, -0.3], "RPBE": [0.3, 1.81, -5.5, -2.2, 0.2], "bonds_at_the_saddle": "C–N 1.84 Å", "log10_prefactor": 13.7}, {"step": "CN* + H* → HCN*", "times": "9", "rev-vdW-DF2": [-0.02, 0.82, 4.6, 6.1, 7.2], "r²SCAN+rVV10": [0.11, 0.87, 4.0, 5.6, 6.8], "optB88-vdW": [-0.05, 0.84, 4.4, 5.9, 7.0], "RPBE": [-0.04, 0.81, 4.6, 6.1, 7.2], "bonds_at_the_saddle": "C–H 1.44 Å", "log10_prefactor": 13.3}, {"step": "HCN* → HCN(g)", "times": "9", "rev-vdW-DF2": [1.53, 1.53, 0.9, 3.6, 5.5], "r²SCAN+rVV10": [1.79, 1.79, -1.9, 1.4, 3.6], "optB88-vdW": [1.42, 1.42, 2.1, 4.7, 6.4], "RPBE": [0.79, 0.79, 8.8, 10.2, 11.1], "log10_prefactor": 17.1}, {"step": "2 H* → H2*, with no saddle by assumption", "times": "12", "values": "as above"}, {"step": "H2* → H2(g)", "times": "12", "values": "as above"}]}]}, "competing_reactions": {"fastest_steps_of_each_reactant_and_ligand": {"Rh(acac)3*": [{"step": "Rh(acac)3* → Rh(CH3C(O)CHC(CH2)O)(acac)2* + H*", "values": "as above"}, {"step": "Rh(acac)3* → Rh(acac)2* + acac*", "note": "Its top isn't a converged saddle, but is held where a learned potential's was.", "rev-vdW-DF2": [-1.3, 0.82, 5.0, 6.5, 7.5], "r²SCAN+rVV10": [-1.54, 0.94, 3.7, 5.4, 6.6], "optB88-vdW": [-1.12, 0.77, 5.5, 6.9, 7.9], "RPBE": [-0.33, 0.83, 4.8, 6.4, 7.4], "log10_prefactor": 13.7}, {"step": "Rh(acac)3* → Rh(acac)3(g)", "rev-vdW-DF2": [2.44, 2.44, -4.0, 0.6, 3.9], "r²SCAN+rVV10": [3.27, 3.27, -12.9, -6.7, -2.4], "optB88-vdW": [2.52, 2.52, -4.8, 0.0, 3.3], "RPBE": [-1.55, 0.0, 13.0, 13.1, 13.1], "log10_prefactor": 22.1}], "NH3*": [{"step": "NH3* → NH3(g)", "rev-vdW-DF2": [1.14, 1.14, 4.3, 6.2, 7.5], "r²SCAN+rVV10": [1.26, 1.26, 3.0, 5.1, 6.5], "optB88-vdW": [1.13, 1.13, 4.4, 6.2, 7.5], "RPBE": [0.59, 0.59, 10.1, 11.0, 11.6], "log10_prefactor": 16.2}, {"step": "acac* + NH3* → Hacac* + NH2*", "rev-vdW-DF2": [0.24, 0.91, 2.9, 4.5, 5.6], "r²SCAN+rVV10": [0.23, 0.92, 2.8, 4.3, 5.5], "optB88-vdW": [0.29, 0.9, 3.0, 4.6, 5.7], "RPBE": [0.36, 0.97, 2.2, 3.9, 5.1], "bonds_at_the_saddle": "N–H 1.76 Å, O–H 1.02 Å", "log10_prefactor": 12.5}, {"step": "NH3* + O* → NH2* + OH*", "rev-vdW-DF2": [0.42, 1.04, 2.2, 4.0, 5.2], "r²SCAN+rVV10": [0.34, 1.04, 2.1, 3.9, 5.2], "optB88-vdW": [0.44, 1.03, 2.2, 4.0, 5.3], "RPBE": [0.59, 1.06, 1.9, 3.7, 5.0], "bonds_at_the_saddle": "N–H 2.11 Å, H–O 0.99 Å", "log10_prefactor": 13.1}, {"step": "NH3* → NH2* + H*", "rev-vdW-DF2": [0.13, 1.37, -0.7, 1.6, 3.2], "r²SCAN+rVV10": [0.05, 1.38, -0.8, 1.5, 3.1], "optB88-vdW": [0.19, 1.42, -1.3, 1.1, 2.7], "RPBE": [0.29, 1.52, -2.3, 0.2, 2.0], "bonds_at_the_saddle": "N–H 1.43 Å", "log10_prefactor": 13.6}], "H2*": [{"step": "H2* → 2 H*", "rev-vdW-DF2": [-0.57, 0.02, 13.0, 13.1, 13.1], "r²SCAN+rVV10": [-0.62, 0.01, 13.0, 13.1, 13.1], "optB88-vdW": [-0.53, 0.04, 13.0, 13.1, 13.1], "RPBE": [-0.53, 0.03, 13.0, 13.1, 13.1], "bonds_at_the_saddle": "H–H 1.17 Å", "log10_prefactor": 13.3}, {"step": "H2* → H2(g)", "values": "as above"}], "acac*": [{"step": "acac* → CH3C(O)CHC(CH2)O* + H*", "rev-vdW-DF2": [-0.29, 0.39, 10.5, 11.1, 11.4], "r²SCAN+rVV10": [-0.41, 0.32, 11.2, 11.6, 11.9], "optB88-vdW": [-0.25, 0.46, 9.8, 10.4, 10.9], "RPBE": [-0.26, 0.43, 10.1, 10.7, 11.2], "bonds_at_the_saddle": "C–H 1.42 Å", "log10_prefactor": 14.5}, {"step": "acac* + NH3* → Hacac* + NH2*", "values": "as above"}]}, "the_precursor_alone": {"about": "One dose and purge of the precursor on the clean face at 400 °C, in rev-vdW-DF2's simulation.", "gases_given_off_less_taken_up_per_nm2": {"H2(g)": 6.1, "CO(g)": 3.5, "Rh(acac)3(g)": -0.58}, "left_on_each_nm2": {"C*": 4.0, "C2*": 0.59}, "one_of_its_routes": "Rh(acac)3(g) → Rh(s) + 6 CO(g) + 21/2 H2(g) + 9 C*", "steps": [{"step": "Rh(acac)3(g) → Rh(acac)3*", "values": "as above"}, {"step": "Rh(acac)3* → Rh(CH3C(O)CHC(CH2)O)(acac)2* + H*", "values": "as above"}, {"step": "Rh(CH3C(O)CHC(CH2)O)(acac)2* → Rh(acac)2* + CH3C(O)CHC(CH2)O*", "values": "as above"}, {"step": "Rh(acac)2* → Rh(CH3C(O)CHC(CH2)O)(acac)* + H*", "values": "as above"}, {"step": "Rh(CH3C(O)CHC(CH2)O)(acac)* → Rh(acac)* + CH3C(O)CHC(CH2)O*", "values": "as above"}, {"step": "Rh(acac)* → Rh(CH3C(O)CHC(CH2)O)* + H*", "values": "as above"}, {"step": "Rh(CH3C(O)CHC(CH2)O)* → Rh* + CH3C(O)CHC(CH2)O*", "values": "as above"}, {"step": "CH3C(O)CHC(CH2)O* → CH2C(O)CHC(CH2)O* + H*", "times": "3", "values": "as above"}, {"step": "CH2C(O)CHC(CH2)O* → CH2C(O)CHC(CH)O* + H*", "times": "3", "values": "as above"}, {"step": "CH2C(O)CHC(CH)O* → CH2C(O)CHCO* + CH*", "times": "3", "values": "as above"}, {"step": "CH2C(O)CHCO* → CH2C(CH)O* + CO*", "times": "3", "values": "as above"}, {"step": "CH2C(CH)O* → CH2C(C)O* + H*", "times": "3", "values": "as above"}, {"step": "CH2C(C)O* → CH2CO* + C*", "times": "3", "values": "as above"}, {"step": "CH2CO* → CHCO* + H*", "times": "3", "values": "as above"}, {"step": "CHCO* → CO* + CH*", "times": "3", "values": "as above"}, {"step": "CO* → CO(g)", "times": "6", "values": "as above"}, {"step": "CH* → C* + H*", "times": "6", "values": "as above"}, {"step": "2 H* → H2*, with no saddle by assumption", "times": "21/2", "values": "as above"}, {"step": "H2* → H2(g)", "times": "21/2", "values": "as above"}, {"step": "Rh* → Rh(s)", "values": "as above"}]}, "by_thermodynamics": {"about": "Each reactant's most favourable overall reaction by itself or with the film, whatever its rate, among the calculated solids and this network's gases, by rev-vdW-DF2's free energy at 300 °C.", "Rh(acac)3": {"reaction": "Rh(acac)3(g) → Rh(s) + 27/4 C(s) + 3 CO2(g) + 21/4 CH4(g)", "electronic energy, and free energy at 200, 300 and 400 °C with each gas at 1 bar, in eV": {"rev-vdW-DF2": [-4.12, -9.22, -10.18, -11.11], "r²SCAN+rVV10": [-3.84, -8.94, -9.89, -10.83], "optB88-vdW": [-4.01, -9.11, -10.07, -11.0], "RPBE": [-4.95, -10.05, -11.01, -11.94]}, "agreement": "The functionals agree on the sign at 300 °C, where they differ by up to 1.12 eV, or 11% of its mean size."}, "NH3": {"reaction": "NH3(g) → 3/2 H2(g) + 1/2 N2(g)", "electronic energy, and free energy at 200, 300 and 400 °C with each gas at 1 bar, in eV": {"rev-vdW-DF2": [0.84, -0.01, -0.12, -0.24], "r²SCAN+rVV10": [0.99, 0.14, 0.03, -0.09], "optB88-vdW": [0.77, -0.08, -0.19, -0.31], "RPBE": [0.8, -0.05, -0.16, -0.28]}, "agreement": "The functionals disagree on the sign at 300 °C, where they differ by up to 0.22 eV, or 176% of its mean size."}, "H2": "none"}, "decomposition_in_the_gas": {"method": "Single points in Gaussian bases in our DFT code, on PBE0-D3(BJ) structures, for the single steps that a search with the learned potential OrbMol-v2 found likeliest. Saddles have transition-state theory's rates, and bonds that break without one a ceiling, from rejoining at every collision. The rates are for 10 Pa of the vapour in 100 Pa of N2, and are forward ones alone, so less is lost where the products rejoin. Surfaces, chains and routes of several steps aren't counted, and can be far faster. Against 5 measured rates of silanes' and aluminium alkyls' eliminations at high pressure, the rates were off by a mean factor of 18.1 in ωB97M-V, 19.8 in PBE0-D3(BJ) and 86.0 in r²SCAN-D4. As free-energy barriers, in ωB97M-V, 8 differences between them of over 0.2 eV (0.68 on average) were 29% off, and 100% had the right sign. So ωB97M-V missed our pass mark (tenfold, with differences under 50% off and 85% right in sign). No transition metal's rate was checked, nor the slowing at low pressure. These rates aren't in the simulation.", "Rh(acac)3": {"fastest_at_400_°C": "Rh(acac)3 → Rh(acac)2 + acac", "log10 of a ceiling on the calculated channels' forward rate per second at 200, 300 and 400 °C": {"ωB97M-V": [-8.3, -3.0, 0.8], "PBE0-D3(BJ)": [-8.3, -2.9, 0.8], "r²SCAN-D4": [-11.1, -5.8, -1.7], "ωB97M(2)": [-11.8, -5.9, -1.7]}}, "NH3": {"fastest_at_400_°C": "NH3 → NH2 + H", "log10 of a ceiling on the calculated channels' forward rate per second at 200, 300 and 400 °C": {"ωB97M-V": [-38.2, -29.6, -23.6], "PBE0-D3(BJ)": [-36.8, -28.6, -22.7], "r²SCAN-D4": [-36.3, -28.1, -22.3], "ωB97M(2)": [-38.4, -29.8, -23.8], "CCSD(T)": [-37.9, -29.4, -23.5]}}, "H2": {"fastest_at_400_°C": "H2 → 2 H", "log10 of a ceiling on the calculated channels' forward rate per second at 200, 300 and 400 °C": {"ωB97M-V": [-39.8, -31.6, -25.8], "PBE0-D3(BJ)": [-38.0, -30.1, -24.5], "r²SCAN-D4": [-39.4, -31.3, -25.6], "ωB97M(2)": [-39.8, -31.6, -25.8], "CCSD(T)": [-40.2, -31.9, -26.1]}}}}, "simulated_growth": {"about": "Simulated every 25 °C. Growth is the metal's atoms a nm² in the last cycle, and counts from 0.15. It's unlimited, as in chemical vapour deposition, if it's over 30 or if a dose of the precursor by itself still deposits over a quarter as much after 200 to 1,900 s of it, on the shared steps, which lack any traps or routes that this cycle's add. That deposit may then still be changing, by tenfold or more. What one reactant deposits otherwise is named at about that share, and etching is a net loss of the metal. Such rates assume an endless supply of gas. Self-limited growth needn't be saturated, since the cycle may clear the residues that stop a reactant by itself. A window is where growth is self-limited, the metal's share of the deposit is within 9 at.% of the film's, the precursor doesn't go on depositing with its residues, and no foreign solid is named. One is named only if it's favoured at the end of every dose (in unlimited growth, of the precursor's), among the elements and the incomplete set of compounds, nearly all binary, that were calculated. The face also has to hold over one atom a nm² of each of its foreign elements, even if only in whole ligands, so a solid may be favoured within a window too. Of several, the one that gains most for each of its atoms is named, though another may be more stable. All four functionals put every checked deposition from a halide, a carbonyl or RuO4 too far uphill, by about half of its enthalpy's mean size, so a lack of growth, or etching, may be false even where they agree.", "doubt": "The precursor's carbon has no sink in the model's main runs, so any that stays shuts the face, and limits the growth by assumption. A lack of deposition by the precursor alone, or a window's upper end, is therefore no sign that it's stable. In the other limit, if its carbon can also become graphite with no barrier, which may be too easy, the precursor alone first goes on depositing at 225 °C in rev-vdW-DF2. Only bare C atoms and chains become graphite, so any other fragments can jam the face, and delay that by over 100 K.", "rev-vdW-DF2": {"outcomes": {"50 to 175 °C": "no growth of Rh", "200 to 650 °C": "self-limited growth"}, "°C": [100, 150, 200, 250, 300, 350, 400], "Rh in a cycle": [0.005, 0.0063, 0.56, 0.77, 0.74, 0.66, 0.58], "Rh from the precursor alone, with no sink for its carbon": [0, 0, 0, 0, 0, 0, 0], "Rh from the precursor alone, if its residues can form solids, and its carbon graphite, with no barrier": [0, 0, 0.063, 1.3, 15, 120, 770], "earlier_cycles_that_did_grow_where_the_last_doesn't,_if_ten_or_more": {"175 °C": 25}, "C left in broken ligands by its first dose": [8.2, 8.8, 8.0, 7.2, 6.6, 5.9, 5.2], "at_175_°C_where_the_cycles_give_no_growth": {"left_on_each_nm2": {"CO*": 7.3, "N*": 1.6}, "most_limiting_step": "CO* → CO(g), in the dose and purge of Rh(acac)3. Its barrier on the bare face is 2.10 eV. Made ten times faster both ways, it raises the growth a few cycles later from 0.073 to 0.23, the most of 23 tried that pile up no residue. Over the last 20 of 200 more cycles the mean growth is 0.32 with that haste, and 0.073 without."}}, "r²SCAN+rVV10": {"outcomes": {"50 to 200 °C": "no growth of Rh", "225 to 650 °C": "self-limited growth"}, "°C": [100, 150, 200, 250, 300, 350, 400], "Rh in a cycle": [0, 0, 0.13, 0.79, 0.88, 0.85, 0.81], "Rh from the precursor alone, with no sink for its carbon": [0, 0.0091, 0, 0, 0, 0, 0], "Rh from the precursor alone, if its residues can form solids, and its carbon graphite, with no barrier": [0, 0.02, 0.038, 0.66, 7.9, 73, 460], "C left in broken ligands by its first dose": [8.3, 8.5, 11, 7.8, 7.9, 7.7, 7.3], "at_200_°C_where_the_cycles_give_no_growth": {"left_on_each_nm2": {"CO*": 8.2, "N*": 0.77}, "most_limiting_step": "CO* → CO(g), in the dose and purge of NH3. Its barrier on the bare face is 2.30 eV. Made ten times faster both ways, it raises the growth a few cycles later from 0.13 to 0.44, the most of 21 tried that pile up no residue. Over the last 20 of 200 more cycles the mean growth is 0.47 with that haste, and 0.13 without."}}, "optB88-vdW": {"outcomes": {"50 to 125 °C": "no growth of Rh, with solid C favoured", "150 °C": "no growth of Rh", "175 to 650 °C": "self-limited growth"}, "°C": [100, 150, 200, 250, 300, 350, 400], "Rh in a cycle": [0, 0.056, 0.8, 0.84, 0.79, 0.69, 0.6], "Rh from the precursor alone, with no sink for its carbon": [0.005, 0, 0, 0, 0, 0, 0], "Rh from the precursor alone, if its residues can form solids, and its carbon graphite, with no barrier": [0.0052, 0.014, 0.28, 5.0, 55, 430, 2500], "C left in broken ligands by its first dose": [8.8, 9.8, 8.0, 7.5, 7.0, 6.2, 5.3], "at_150_°C_where_the_cycles_give_no_growth": {"left_on_each_nm2": {"CO*": 7.5, "N*": 1.6}, "most_limiting_step": "CO* → CO(g), in the dose and purge of Rh(acac)3. Its barrier on the bare face is 2.00 eV. Made ten times faster both ways, it raises the growth a few cycles later from 0.056 to 0.16, the most of 25 tried that pile up no residue. Over the last 20 of 200 more cycles the mean growth is 0.19 with that haste, and 0.056 without."}}, "RPBE": {"outcomes": {"50 to 650 °C": "no growth of Rh"}, "°C": [100, 150, 200, 250, 300, 350, 400], "Rh in a cycle": [0, 0, 0, 0, 0, 0, 0], "Rh from the precursor alone, with no sink for its carbon": [0, 0, 0, 0, 0, 0, 0], "Rh from the precursor alone, if its residues can form solids, and its carbon graphite, with no barrier": [0, 0, 0, 0, 0, 0, 0], "C left in broken ligands by its first dose": [0, 0, 0, 0, 0, 0, 0], "at_400_°C_where_the_cycles_give_no_growth": {"left_on_each_nm2": {"N*": 1.5}}}, "rev-vdW-DF2, if every adsorbate crowds every other": {"50 °C": "no growth of Rh, with solid C favoured", "75 °C": "no growth of Rh", "100 to 150 °C": "no growth of Rh, with solid C favoured", "175 to 200 °C": "self-limited growth, with solid C favoured", "225 to 650 °C": "self-limited growth"}}, "one_simulated_cycle": {"about": "Cycle 3 of rev-vdW-DF2's simulation at 300 °C, on each nm². Only the largest amounts are given.", "doses": [{"dose": "Rh(acac)3", "gases_given_off_less_taken_up": {"H2(g)": 6.9, "CO(g)": 4.4, "Rh(acac)3(g)": -0.74, "HCN(g)": 0.012, "CH2CO(g)": 0.0084}, "left_after_its_purge": {"C*": 3.1, "N*": 1.3, "CH*": 1.2, "C2*": 0.69, "CHC*": 0.42}}, {"dose": "NH3", "gases_given_off_less_taken_up": {"H2(g)": 13, "NH3(g)": -9.9, "HCN(g)": 4.7}, "left_after_its_purge": {"N*": 4.9, "CN*": 1.6, "C*": 0.28}}, {"dose": "H2", "gases_given_off_less_taken_up": {"H2(g)": -6.8, "NH3(g)": 3.6, "HCN(g)": 1.6, "CH4(g)": 0.28}, "left_after_its_purge": {"N*": 1.3}}]}, "simulated_window_up_to_400_°C": {"rev-vdW-DF2": "200 to 400 °C", "r²SCAN+rVV10": "225 to 400 °C", "optB88-vdW": "175 to 400 °C", "RPBE": "none", "agreement": "The functionals disagree on whether there is one.", "rev-vdW-DF2, if every adsorbate crowds every other": "225 to 400 °C", "what the precursor's own deposition leaves of each window if its carbon can also become graphite with no barrier": {"rev-vdW-DF2": "200 °C", "r²SCAN+rVV10": "none", "optB88-vdW": "175 °C"}, "caveat": "Within rev-vdW-DF2's window, a long dose of the precursor by itself favours solid C. It might go on decomposing on that solid, which the model can't show, so a real window may end far lower.", "solids_within_a_cycle": "At 300 °C rev-vdW-DF2 favours solid C after Rh(acac)3, by 0.94 eV an atom; and C after NH3, by 0.27 eV an atom. The model keeps such atoms on top, for another dose to remove, so a real film may be less pure, or that solid."}}